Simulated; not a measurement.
{"film": "organosilicate glass (SiCOH) with one methyl group to three Si", "guest": "Cs", "method": "Plane-wave PAW DFT in our DFT code, at Γ, in fixed periodic cells with one added atom of the guest. Many starts were proposed by a learned potential, and r²SCAN found every structure here, with a cutoff of 330 eV, coarse grids and a held total spin. Energies are single points at those structures, with a free spin and the program's search for lower electronic states, in r²SCAN, r²SCAN+rVV10 and PBEsol at 570 eV, and in HSE06 and DD-PBE0 at 510 eV. (The cutoffs are smooth, and the program's warnings quote their upper ends, 10% higher.) Another method may prefer another site, spin or path than r²SCAN's. DD-PBE0 is PBE0 with 1/ε∞ of exact exchange, here 0.48. A full shell with a wide gap was tested for a magnetic state only in r²SCAN. There is no spin–orbit coupling, and no thermal or zero-point term. A cell's highest filled and lowest empty Kohn–Sham levels are given where they lie at the guest, shifted for its images, which can put them outside the gap.", "cells": "The film is modelled by 5 periodic cells, with no surface, which were chosen from 12 for a low energy and a wide gap. Each was built from chosen groups, with no dangling bond, by Wooten, Winer and Weaire's bond switching on our own rough springs, at a chosen 1.72 g/cm³, so its chemistry is assumed, and a deposited film has more defects. The learned potential PET-MAD-S 1.6 then relaxed each, with or without a brief anneal, and kept whichever of 60 or more local disturbances lowered it, and r²SCAN+rVV10 relaxed it to zero stress. This record uses 3 of them.", "check_against_measurements": "We found no measured energy of solution or charge level to check these against. Ten ions' bonds in silica, two silicate glasses and As₂Se₃ were a mean of 3.7% from those in X-ray absorption, and mostly too long, which missed our mark of 3%. The measured ions have compensating charges nearby, which these lack, and six are in a glass of another composition.", "known_errors": "Cells scatter by a median 0.14 eV, and in 10 trials another seed's first search moved the stablest energy by a mean of 0.15 eV (each about 6% of a typical one), and at worst by 0.65 eV. In cells four times as large, 9 energies at charge +1 moved by a mean of 0.02 eV (about 1%), 16 at +2 by 0.10 eV (2%), and 10 at higher charges by 0.25 eV (5%), and at worst by 0.53 eV. About a tenth of charged sites have a potential that is centred away from the guest, and can be further off. VASP's r²SCAN, at the same structures, differed from 21 energies of solution by a mean of 0.04 eV (1.5%). A search twice as hard found a site over 0.1 eV lower for 16 of 81 charges, and ended that much higher for 3. Real films have rarer and deeper sites, and other defects, than a few small cells do, and their density may differ.", "film_alone": {"atoms_in_a_cell": {"Si": 30, "C": 10, "O": 55, "H": 30}, "density_g_per_cm3": 1.79, "r²SCAN_permittivity_at_Γ_as_a_median_of_three_cells": {"static": 3.27, "optical": 2.07}, "gap_at_Γ_eV": {"r²SCAN": 6.36, "r²SCAN+rVV10": 6.22, "PBEsol": 5.68, "HSE06": 7.25, "DD-PBE0": 10.12}}, "definitions": "An energy of solution is that of moving one atom from its own crystal (bcc Cs, relaxed in each semilocal method on a dense mesh), or from the vacuum, to the lowest site found in a cell. Any electrons go to or from the middle of that method's gap. A real contact sets another Fermi level, and each eV higher adds the charge × 1 eV, so a negative energy needn't mean that the metal dissolves. A charge is the whole cell's, and needn't be the guest's oxidation state. Its images are corrected by Kumagai and Oba's scheme. Charges from 0 to +1 were tried. A learned potential relaxed over 100 starts in a cell, in its voids and its bonds, and at each charge r²SCAN relaxed the lowest few and some others. The guest replaces no atom, so a slow reaction with the film could end lower. A charge has values only if r²SCAN leaves no loose electron, hole or spin in the film in at least half of the cells, though the film's own bonds may take up or give a pair of electrons. A level under 0 or over the gap lies in a band. Two of the film's atoms count as bonded up to 0.33 Å over their covalent radii's sum, unless both are Si, Ge, B or P and they share two or more N, O or C neighbours. A bond is listed as broken or made only if their distance also changes by over 0.5 Å, and a metal's contacts with metals, Si or Ge aren't listed.", "stablest_charge_at_mid-gap": {"r²SCAN": "+1", "r²SCAN+rVV10": "+1", "PBEsol": "+1", "HSE06": "+1", "DD-PBE0": "+1"}, "its_mean_energy_of_solution_eV": {"from_its_crystal": {"r²SCAN": -2.16, "r²SCAN+rVV10": -2.42, "PBEsol": -1.91}, "from_the_free_atom": {"r²SCAN": -2.83, "r²SCAN+rVV10": -3.18, "PBEsol": -2.68, "HSE06": -2.85, "DD-PBE0": -3.25}}, "references'_moments_μB": {"the_free_atom": 1.0}, "methods_agree_on": {"the_sign_from_its_crystal": true, "the_sign_from_the_free_atom": true}, "by_charge": {"+1": {"mean_from_its_crystal_eV": {"r²SCAN": -2.16, "r²SCAN+rVV10": -2.42, "PBEsol": -1.91}, "mean_from_the_free_atom_eV": {"r²SCAN": -2.83, "r²SCAN+rVV10": -3.18, "PBEsol": -2.68, "HSE06": -2.85, "DD-PBE0": -3.25}, "r²SCAN_lowest_sites": {"cell 1": {"from_its_crystal_eV": -2.22, "charge_correction_in_that_eV": 0.58, "film's_bonds_changed": "none", "neighbours_Å": "O 3.02, O 3.06, O 3.08, H 3.08, H 3.21, O 3.30, H 3.33, O 3.49", "guest's_Bader_charge_e": 0.93, "cell's_moment_μB": 0, "atoms_within_3.6_Å_of_the_guest_xyz": "O 2.43 -0.56 -1.71; O 1.26 2.73 0.54; O -1.31 -2.68 0.76; H -2.65 -0.75 -1.38; H -1.49 -1.89 -2.12; O 0.69 -2.21 2.35; H -1.10 1.90 2.51; C -2.47 -1.80 -1.64; O 2.29 1.99 -1.73; H -1.66 2.90 1.14"}, "cell 2": {"from_its_crystal_eV": -2.09, "charge_correction_in_that_eV": 0.56, "film's_bonds_changed": "none", "neighbours_Å": "O 2.93, H 3.03, O 3.18, O 3.20, H 3.22, H 3.33, O 3.36, O 3.48", "guest's_Bader_charge_e": 0.93, "cell's_moment_μB": 0, "atoms_within_3.6_Å_of_the_guest_xyz": "O 0.15 1.53 2.49; H -2.56 -1.14 -1.15; O 1.81 2.42 -0.97; O 1.94 0.31 -2.53; H -0.75 -1.32 -2.84; H 2.23 -2.43 0.51; O 2.07 -0.16 2.64; H 0.58 -2.39 -2.30; H 3.26 -1.09 -0.06; O -3.21 1.25 0.50"}, "cell 3": {"from_its_crystal_eV": -2.15, "charge_correction_in_that_eV": 0.6, "film's_bonds_changed": "none", "neighbours_Å": "O 3.33, O 3.40, O 3.42, O 3.61, O 3.64, O 3.67", "guest's_Bader_charge_e": 0.95, "cell's_moment_μB": 0, "atoms_within_3.6_Å_of_the_guest_xyz": "O -2.82 -1.13 -1.36; H -0.13 2.37 -2.43; O -1.87 -2.81 0.38; O 2.19 -2.41 -1.03; H -1.86 2.10 -2.13"}}}}, "charges_with_no_value": {"0": "In r²SCAN an electron lies in the film, away from the guest, in most or all of the cells."}, "run_times": ["the guest's starting places, by geometry alone, 3 runs: 12 to 16 s each on 4 vCPUs (AMD EPYC 9755).", "relaxations with a learned potential, and not DFT, 12 runs (126 atoms): 4 to 35 s each on one shared H100.", "relaxations at each charge, in r²SCAN at the searches' cutoff, in our DFT code, 3 runs (126 atoms): 31 to 35 s each on one H100.", "single points in r²SCAN, then r²SCAN+rVV10, then PBEsol, with the search for lower states, in our DFT code, 6 runs (125 to 126 atoms): 50 to 205 s each on 8 vCPUs (AMD EPYC, AMD EPYC 9755, Intel Xeon).", "single points in HSE06, then DD-PBE0, with the search for lower states, in our DFT code, 3 runs (125 atoms): 14 to 23 s each on one H200.", "single points in HSE06, then DD-PBE0, with the search for lower states, in our DFT code, 3 runs (126 atoms): 15 to 42 s each on one H100.", "relaxations of the film with the guest taken out, in r²SCAN at the searches' cutoff, in our DFT code, 3 runs (125 atoms): 67 to 82 s each on 4 vCPUs (AMD EPYC 9755).", "the free atom in r²SCAN, in our DFT code (1 atoms): 30 s on 8 vCPUs (AMD EPYC).", "the free atom in r²SCAN+rVV10, in our DFT code (1 atoms): 37 s on 8 vCPUs (AMD EPYC).", "the free atom in PBEsol, in our DFT code (1 atoms): 22 s on 8 vCPUs (AMD EPYC).", "the free atom in HSE06, in our DFT code (1 atoms): 32 s on 8 vCPUs (AMD EPYC).", "the free atom in DD-PBE0, in our DFT code (1 atoms): 54 s on 8 vCPUs (AMD EPYC).", "the guest's own crystal, relaxed in r²SCAN, in our DFT code (1 atoms): 26 s on 8 vCPUs (AMD EPYC).", "the guest's own crystal, relaxed in r²SCAN+rVV10, in our DFT code (1 atoms): 19 s on 8 vCPUs (AMD EPYC).", "the guest's own crystal, relaxed in PBEsol, in our DFT code (1 atoms): 12 s on 8 vCPUs (AMD EPYC)."]}